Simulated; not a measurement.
{"fragment": "CH3N", "formula": "CH3N", "face": "Mo(111)", "about": "Part of a network of reactions for the thermal atomic layer deposition of Mo on itself. The slab was cut from the crystal at rev-vdW-DF2's lattice (a = 3.149 Å), and is 9.7 Å thick, with its lowest 50% of atoms held. In rev-vdW-DF2 its surface energy is 8% above that of the lowest face that was tried, (110). In rev-vdW-DF2's tests of this slab with Cl, CO and an adatom, a finer k-mesh than the energies' moved an energy of adsorption by up to 0.03 eV (1.5%), a wider cell (where the site was the same) by 0.010 eV (0.6%), and more held layers by 0.06 eV (3.7%), where the percentages are of those energies' mean size.", "method": "Plane-wave PAW DFT. rev-vdW-DF2 made the structures and vibrations, from starts that learned potentials proposed, and r²SCAN+rVV10, optB88-vdW and RPBE are single points on those structures. optB88-vdW is close kin to rev-vdW-DF2, so their agreement shows little, and RPBE has no dispersion, so it binds large fragments too weakly. A star marks what is adsorbed. Each fragment is alone in its cell on a clean face, where a film that grows is crowded and rough. Energies are electronic, with no zero-point energy unless they say so. The slab is Mo84, with its lowest 42 atoms held, in a cell of 1.20 nm² by 25 Å, with a dipole correction. Its k-mesh is 2×2 shifted for structures and 3×3 shifted for energies, which are extrapolated from a Gaussian smearing of 0.2 eV. Each energy had a search for lower electronic states. rev-vdW-DF2's also tested for a magnet, and the other methods have spin only where it found one. Free molecules and solids were relaxed in rev-vdW-DF2 too, in cells and meshes of their own, and each method has one cutoff for them and the slab. Atoms count as bonded within 1.22 times the sum of their covalent radii plus 0.1 Å, and hollows of different stacking aren't told apart. Wavenumbers are with the slab held still, so by the reduced mass the stretch of a bond to one of its atoms is too low, by up to about half where that atom is much the lighter.", "search": "The learned potential PET-MAD relaxed 40 starts, which were made by docking it at random sites. It then tried 16 changes to the lowest. Another learned potential relaxed 96 more starts. DFT relaxed 5 of the proposed structures.", "known_errors": ["Against 9 binding energies of H, O and small molecules on Ru, Rh and Ir, derived from measurements, the mean absolute error was 0.33 eV (29% of the mean size) in rev-vdW-DF2, 0.49 (43%) in r²SCAN+rVV10, 0.33 (29%) in optB88-vdW and 0.29 (25%) in RPBE. In rev-vdW-DF2, all of them were too strong. RPBE's error is mostly that of NH₃ and two alkanes, which it binds too weakly or not at all. In rev-vdW-DF2, 7 differences between them of over 0.2 eV (0.61 on average) were 25% off, and 100% had the right sign. So rev-vdW-DF2 missed our pass mark (0.2 eV and 25%, with differences under 50% off and 85% right in sign). Trends between faces are barely tested. No measured case had a halogen, a precursor or a large ligand, or was on Mo or a compound.", "A random 75 early fragments were searched again, about three times as hard and from another seed. In rev-vdW-DF2 that found a state over 0.1 eV lower (3% of a mean formation energy) in 6 of them, by at most 0.8 eV. The larger ones among them had had about 50 to 65 starts on PET-MAD, where later ones have 112."], "first_starts_that_became_something_else_on_PET-MAD": {"CN* + 3 H*": 1}, "formation_energy_eV": {"reaction": "CH4(g) + NH3(g) → CH3N* + 2 H2(g)", "rev-vdW-DF2": -0.08, "r²SCAN+rVV10": 0.0, "optB88-vdW": -0.08, "RPBE": 0.89, "range": "0.97 eV, 370% of their mean size (0.08 eV without RPBE)", "signs": "differ, but only by RPBE's"}, "in_rev-vdW-DF2": {"bonded": "N to 4 Mo", "bonds_to_the_slab_Å": {"N5–Mo(s)": [2.09, 2.14, 2.25, 2.27]}, "own_bonds_Å": {"C1–H2": 1.12, "C1–H3": 1.1, "C1–H4": 1.11, "C1–N5": 1.47}, "bader_charge_e": -0.97, "bader_charges_e": {"C1": 0.29, "H2": -0.02, "H3": 0.02, "H4": 0.01, "N5": -1.27}, "work_function_eV": {"clean": 4.27, "with_it": 4.01}, "d_band_centre_of_the_bonded_atoms_when_clean_eV": -0.17, "largest_move_of_a_slab_atom_Å": 0.2, "wavenumbers_cm-1": "71 145 164 290 329 440 1019 1058 1066 1372 1388 1419 2759 2862 2962", "poses_and_their_eV_above_it_on_the_structures_mesh": [["N to 4 Mo", 0.0], ["N to 2 Mo", 0.31], ["N to 3 Mo", 0.32]], "structure_Å": "C1 0.00 0.00 1.96; H2 -1.03 0.36 2.19; H3 0.70 0.54 2.62; H4 0.00 -1.08 2.21; N5 0.34 0.20 0.55; Mo(s) -0.39 -0.64 -1.28; Mo(s) 1.45 1.49 -0.67; Mo(s) -1.21 1.76 0.00; Mo(s) 2.10 -1.09 -0.01"}, "run_times": ["a search for a fragment's poses with the learned potential PET-MAD (89 atoms): 122 s on 16 vCPUs (Intel Xeon).", "relaxations with a learned potential, and not DFT (89 atoms): 19 s on one shared H100.", "rev-vdW-DF2 relaxation of a slab, 6 runs (84 to 89 atoms): 71 to 799 s each on 16 vCPUs (AMD EPYC, Intel Xeon).", "rev-vdW-DF2 single point on a slab, with a search for lower electronic states, 3 runs (84 to 89 atoms): 55 to 929 s each on 16 vCPUs (AMD EPYC, Intel Xeon).", "r²SCAN+rVV10 single point on a slab, with a search for lower electronic states, 2 runs (84 to 89 atoms): 183 to 746 s each on 16 vCPUs (AMD EPYC, Intel Xeon).", "optB88-vdW single point on a slab, with a search for lower electronic states, 2 runs (84 to 89 atoms): 81 to 98 s each on 16 vCPUs (AMD EPYC, Intel Xeon).", "RPBE single point on a slab, with a search for lower electronic states, 2 runs (84 to 89 atoms): 88 to 168 s each on 16 vCPUs (AMD EPYC, Intel Xeon).", "rev-vdW-DF2 force constants of an adsorbate by finite differences in the DFT code (89 atoms): 1,290 s on 16 vCPUs (Intel Xeon)."]}